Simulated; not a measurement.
{"reaction": "[TaO(OH)₄(H₂O)]⁻ + C₉H₇NO ⇌ [TaO(C₉H₆NO)(OH)₃]⁻ + 2 H₂O", "what": "Exchange of hydroxide, oxide or water for C₉H₇NO, to give Ta(V) with 1 × 8-hydroxyquinolinate, at a net charge of −1", "ligand": {"name": "8-hydroxyquinolinate", "as_a_neutral_molecule": "C₉H₇NO", "SMILES_without_its_movable_protons,_and_with_its_donors_numbered": "[O-:1]c1cccc2ccc[n:2]c12"}, "about": "An equilibrium in water at 25 °C and infinite dilution, of the sort that decides what wet etches, cleans and polishes dissolve and keep in solution. A complex here has one central atom, and is given in its lowest form found, with whatever number of bound waters that has. Ions and ligands are crossed to fill series, so many of these species would really precipitate, polymerise or react further, or form too slowly to be seen, and none of that is considered.", "series": ["Exchange of hydroxide, oxide or water for C₉H₇NO, to give M(V) with 1 × 8-hydroxyquinolinate, at a net charge of −1", "Exchange of hydroxide, oxide or water for L, with a charge of 0, to give Ta(V) with 1 × L, at a net charge of −1", "Exchange of hydroxide, oxide or water for C₉H₇NO, to give Ta(V) with n × 8-hydroxyquinolinate, at a net charge of −1", "Exchange of hydroxide, oxide or water for C₉H₇NO, to give Ta(V) with 1 × 8-hydroxyquinolinate, at a net charge of q"], "method": {"solvent": "There are two models of the water, both inside a continuum. The fuller one gives each solute 12 explicit outer waters, beyond any that are bound to its centre. The other has no outer waters. The continuum has no hydrogen bonds, and hydrates small or highly charged ions too weakly, so without outer waters a reaction that neutralises charge is often too favourable by many powers of ten.", "structures": "The learned potential OrbMol-v2, with a cheap continuum and corrections from DFT, searched the number of bound waters, the donors, the protons' places, the shape and the conformation. The lowest forms were then relaxed in B3LYP-D4 by PySCF, in C-PCM water with SMD's radii, with def2-SVP on H to F, def2-TZVP on heavier atoms (less the main groups' f functions), and diffuse functions on N, chalcogens and halogens. They were ranked by their free energy in ωB97M-V, the main method, less 8 kJ/mol for each bound water, which is our estimate of its gain from outer waters. The lowest was given outer waters, as were any close second and any likely form with one or two more bound waters, which may last only among outer ones. The lowest of those was then taken, by that method and the potential's vibrations, or by DFT's own where those were in doubt. It's used in every method. The model with no outer waters uses the form from which that cluster was begun, which needn't be its own lowest. Except under its clusters, a species is described below as it is with no outer waters.", "outer_waters": "The learned potential searched about 250 arrangements of the outer waters on that form, and B3LYP-D4 relaxed the whole of the likeliest cluster in which the solute keeps its protons and ligands. Its vibrations are from one-sided differences of DFT's forces, less the potential's estimate of their anharmonic error. A solute X has the chemical potential of X(H₂O)₁₂, less that of (H₂O)₁₂ at a twelfth of the liquid's concentration. One minimum so stands for the liquid's many arrangements. Bound waters may come off as it relaxes, which leaves more than 12 outer ones, and those further ones are subtracted at water's own chemical potential. The solute's conformation isn't searched again among the waters, so it may keep an inner hydrogen bond that they would really open. A free ligand, or an ion with only water's ligands, usually has the mean of two or three independent searches. Any CCSD(T) value with outer waters is ωB97M-V's, plus what CCSD(T) changes in the reaction without them, in which each proton is for this counted as H₃O⁺ less H₂O. There is none if a species has another form among the waters.", "free_energies": "All methods share the terms for nuclear motion: a rigid rotor with B3LYP-D4's unscaled harmonic vibrations, from differences of its forces, with Grimme's free-rotor entropy for modes under about 100 cm⁻¹. Small imaginary wavenumbers, which waters' nearly free turns often give, count as real. The terms include the spin's multiplicity and the symmetry number, which for a complex and its clusters is that of its donors on the nearest ideal polyhedron, halved if it's chiral and its ligand isn't. A linear complex has the whole molecule's, if that is larger. Other forms, conformers and orbital degeneracy aren't counted. Solutes are at 1 mol/L, and water is the pure liquid.", "stand_ins": "So it searched again, with a closed-shell element standing in for the centre, for the forms and outer waters of [TaO(OH)₄(H₂O)]⁻, and for the forms and outer waters of [TaO(C₉H₆NO)(OH)₃]⁻. DFT relaxed both results with the real element, and the second was taken if it was clearly lower or a new form.", "energies": "Final energies are single points by PySCF, in the def2-TZVPD basis with density fitting, in SMD's continuum of water at 25 °C, with SMD18's radii for Br and I and at least 2 Å for each metal. Elements past Kr have def2's scalar-relativistic core potentials, and there is no other relativity, no spin–orbit coupling and no counterpoise correction. The second continuum is C-PCM, with 1.2 times the van der Waals radii (1.32 Å for H, and at least 2.4 Å for metals) and no surface tensions. The values in a vacuum are on the same structures. There most ions with two or more negative charges don't bind their last electrons, which only the basis holds in.", "water": "With outer waters, a water molecule's chemical potential is the step from (H₂O)₁₂ to (H₂O)₁₃, by the means of about 16 searches of each. Without them, it's that of one molecule in the continuum, at 55.34 mol/L.", "properties": "Charges, spins and Wiberg's bond orders are of ωB97M-V's orbitals in SMD, in intrinsic atomic orbitals that are built on the free atoms' Hartree–Fock orbitals. The frontier levels are that calculation's too, where the lowest empty one is often a diffuse state, and the dipole is about the centre of mass.", "tests": "Of 464 species that were searched again with twice the starts, 13 came out over 14 kJ/mol lower with outer waters, which is 2.5 powers of ten in a constant, and 13 as much higher. The largest fall was 25 kJ/mol. Of 925 searches of outer waters on ions that had several, 1 ended over 25 kJ/mol above their middle one, or the lower of two. Such a stray is left out, but wouldn't be noticed in a complex with a ligand, which nearly always has only one. In 189 reactions with no outer waters, ωB97M-V/def2-QZVPPD was 2.9 kJ/mol from the main method on average (4.2% of their free energies' mean size). In 189 reactions with no outer waters, ωB97M-V by Psi4 was 0.9 kJ/mol from the main method on average (1.3% of their free energies' mean size).", "runs": "The runs below include those on rival forms, whose warnings needn't apply to the forms that are used."}, "results": [{"model": "with 12 outer waters", "equation": "[TaO(OH)₄(H₂O)]⁻ + C₉H₇NO ⇌ [TaO(C₉H₆NO)(OH)₃]⁻ + 2 H₂O", "known_error": "We found too few measured constants of this sort to check it. As a rough guide, this is the check of our binding constants. Against 553 binding constants that were measured, or follow from measured constants, ωB97M-V's values with 12 outer waters were 2.5 powers of ten off on average (50% of their mean size), with a mean error of +1.8.", "scatter": "Independent searches of one solute's outer waters scatter by about 6 kJ/mol, which here is a standard deviation of about 1.4 in the value.", "log₁₀ K of exchange": {"ωB97M-V": 10.1, "PBE0-D3(BJ)": 10.9, "r²SCAN-D4": 10.4}, "agreement": "The 3 methods agree in sign, and span 0.8, or 8% of ωB97M-V's value. They share the structures and the model of the water, whose errors aren't in that spread."}, {"model": "with no outer waters", "equation": "[TaO(OH)₄(H₂O)]⁻ + C₉H₇NO ⇌ [TaO(C₉H₆NO)(OH)₃]⁻ + 2 H₂O", "known_error": "We found too few measured constants of this sort to check it. As a rough guide, this is the check of our binding constants. Against 553 binding constants that were measured, or follow from measured constants, ωB97M-V's values with no outer waters were 9.3 powers of ten off on average (185% of their mean size), with a mean error of +9.3.", "log₁₀ K of exchange": {"ωB97M-V": 7.0, "PBE0-D3(BJ)": 7.7, "r²SCAN-D4": 7.1, "LC-ωPBE-D3(BJ)": 8.2}, "agreement": "The 4 methods agree in sign, and span 1.2, or 17% of ωB97M-V's value. They share the structures and the model of the water, whose errors aren't in that spread.", "in_another_continuum": {"ωB97M-V in C-PCM": 8.1}}], "free_energy's_parts_kJ_per_mol": {"ωB97M-V energy in a vacuum": -47.9, "ωB97M-V SMD solvation": 12.5, "B3LYP-D4 nuclear motion, with spin and symmetry": -4.7, "total with no outer waters": -40.1, "ωB97M-V change to the model with outer waters": -17.4, "total with 12 outer waters": -57.4}, "species": [{"species": "[TaO(OH)₄(H₂O)]⁻", "spin": "singlet", "coordination_number": 6, "shape": "distorted octahedral", "opposite_each_other": ["H₂O and O", "OH and OH", "OH and OH"], "bonds_to_the_centre": [{"donor": "O", "B3LYP-D4_lengths_Å": [1.787], "ωB97M-V_bond_orders": [1.6]}, {"donor": "OH", "B3LYP-D4_lengths_Å": [1.994, 2.007, 2.034, 2.035], "ωB97M-V_bond_orders": [0.76, 0.73, 0.65, 0.65]}, {"donor": "H₂O", "B3LYP-D4_lengths_Å": [2.523], "ωB97M-V_bond_orders": [0.16]}], "ωB97M-V_charges_e": {"Ta": 1.88, "H₂O": 0.1, "OH, on average": -0.53, "O": -0.88}, "most_positive_proton": {"on": "O", "ωB97M-V_charge_e": 0.424, "B3LYP-D4_bond_length_Å": 0.97}, "ωB97M-V_levels_eV": {"highest filled": -10.027, "lowest empty": 0.773}, "ωB97M-V_dipole_D": 13.28, "ωB97M-V_SMD_solvation_energy_kJ_per_mol": -378.6, "B3LYP-D4_zero_point_energy_kJ_per_mol": 201.5, "symmetry_number": 4, "searched": {"relaxations by the learned potential": 528, "constitutions ranked by DFT": 20, "forms that DFT began to relax": 14}, "other_forms": [{"form": "[Ta(OH)₆]⁻", "spin": "singlet", "shape": "octahedral", "donors": {"OH": 6}, "free_energy_above_it_with_no_outer_waters_kJ_per_mol": {"ωB97M-V": -2.2, "PBE0-D3(BJ)": 0.2, "r²SCAN-D4": -2.7, "LC-ωPBE-D3(BJ)": -3.8}}, {"form": "[TaO(OH)₄]⁻", "spin": "singlet", "shape": "trigonal bipyramidal", "donors": {"OH": 4, "O": 1}, "free_energy_above_it_with_no_outer_waters_kJ_per_mol": {"ωB97M-V": -0.4, "PBE0-D3(BJ)": -6.9, "r²SCAN-D4": -1.3, "LC-ωPBE-D3(BJ)": -3.8}}], "forms_compared_with_outer_waters": {"about": "Each is from its own search, and as DFT left it. Their free energies are by ωB97M-V and the learned potential's vibrations, and are unsure by about 10 kJ/mol. ", "forms": [{"form": "[TaO(OH)₄(H₂O)]⁻", "spin": "singlet", "shape": "octahedral", "donors": {"H₂O": 1, "OH": 4, "O": 1}, "free_energy_kJ_per_mol": 0}, {"form": "[Ta(OH)₆]⁻", "spin": "singlet", "shape": "octahedral", "donors": {"OH": 6}, "free_energy_kJ_per_mol": 18}]}, "its_clusters_with_outer_waters": [{"hydrogen_bonds_given_to_the_outer_waters": 6, "hydrogen_bonds_taken_from_them": 7, "ωB97M-V_charge_on_them_e": -0.27, "B3LYP-D4_bonds_to_the_centre_Å": {"O": [1.789], "OH": [1.971, 2.011, 2.039, 2.081], "H₂O": [2.426]}, "ωB97M-V_chemical_potential_less_that_with_no_outer_waters_kJ_per_mol": -10.8}, {"hydrogen_bonds_given_to_the_outer_waters": 4, "hydrogen_bonds_taken_from_them": 7, "ωB97M-V_charge_on_them_e": -0.29, "B3LYP-D4_bonds_to_the_centre_Å": {"O": [1.802], "OH": [1.969, 2.004, 2.025, 2.089], "H₂O": [2.365]}, "ωB97M-V_chemical_potential_less_that_with_no_outer_waters_kJ_per_mol": -11.0}]}, {"species": "C₉H₇NO", "spin": "singlet", "the_ligands'_movable_protons_are_on": {"phenolic O": 1}, "most_positive_proton": {"on": "O", "ωB97M-V_charge_e": 0.407, "B3LYP-D4_bond_length_Å": 0.98}, "ωB97M-V_most_negative_donor's_charge_e": -0.56, "ωB97M-V_levels_eV": {"highest filled": -8.234, "lowest empty": 0.318}, "ωB97M-V_dipole_D": 4.21, "ωB97M-V_SMD_solvation_energy_kJ_per_mol": -22.0, "B3LYP-D4_zero_point_energy_kJ_per_mol": 367.7, "symmetry_number": 1, "searched": {"relaxations by the learned potential": 132, "constitutions ranked by DFT": 2, "forms that DFT began to relax": 4}, "its_clusters_with_outer_waters": [{"hydrogen_bonds_given_to_the_outer_waters": 1, "hydrogen_bonds_taken_from_them": 3, "ωB97M-V_charge_on_them_e": -0.1, "ωB97M-V_chemical_potential_less_that_with_no_outer_waters_kJ_per_mol": 27.9}, {"hydrogen_bonds_given_to_the_outer_waters": 1, "hydrogen_bonds_taken_from_them": 4, "ωB97M-V_charge_on_them_e": -0.1, "ωB97M-V_chemical_potential_less_that_with_no_outer_waters_kJ_per_mol": 25.1}, {"hydrogen_bonds_given_to_the_outer_waters": 1, "hydrogen_bonds_taken_from_them": 3, "ωB97M-V_charge_on_them_e": -0.1, "ωB97M-V_chemical_potential_less_that_with_no_outer_waters_kJ_per_mol": 20.0}]}, {"species": "[TaO(C₉H₆NO)(OH)₃]⁻", "spin": "singlet", "coordination_number": 6, "shape": "distorted octahedral", "opposite_each_other": ["O and ring N of C₉H₆NO", "OH and OH", "OH and phenolic O of C₉H₆NO"], "bonds_to_the_centre": [{"donor": "phenolic O of C₉H₆NO", "B3LYP-D4_lengths_Å": [2.086], "ωB97M-V_bond_orders": [0.53]}, {"donor": "ring N of C₉H₆NO", "B3LYP-D4_lengths_Å": [2.459], "ωB97M-V_bond_orders": [0.23]}, {"donor": "O", "B3LYP-D4_lengths_Å": [1.792], "ωB97M-V_bond_orders": [1.6]}, {"donor": "OH", "B3LYP-D4_lengths_Å": [1.999, 2.005, 2.012], "ωB97M-V_bond_orders": [0.75, 0.74, 0.7]}], "ωB97M-V_charges_e": {"Ta": 1.85, "C₉H₆NO": -0.47, "OH, on average": -0.51, "O": -0.87}, "most_positive_proton": {"on": "O", "ωB97M-V_charge_e": 0.392, "B3LYP-D4_bond_length_Å": 0.967}, "ωB97M-V_levels_eV": {"highest filled": -7.959, "lowest empty": 0.159}, "ωB97M-V_dipole_D": 18.75, "ωB97M-V_SMD_solvation_energy_kJ_per_mol": -326.6, "B3LYP-D4_zero_point_energy_kJ_per_mol": 448.6, "symmetry_number": 1, "searched": {"relaxations by the learned potential": 352, "constitutions ranked by DFT": 41, "forms that DFT began to relax": 18}, "other_forms": [{"form": "[Ta(C₉H₆NO)(OH)₅]⁻", "spin": "singlet", "shape": "octahedral", "donors": {"phenolic O of C₉H₆NO": 1, "OH": 5}, "free_energy_above_it_with_no_outer_waters_kJ_per_mol": {"ωB97M-V": 34.1, "PBE0-D3(BJ)": 34.7, "r²SCAN-D4": 29.4, "LC-ωPBE-D3(BJ)": 36.5}}], "B3LYP-D4_harmonic_wavenumbers_cm⁻¹": "47 74 102 132 142 160 187 193 198 212 228 240 246 267 300 306 334 386 453 484 493 503 507 520 554 572 589 612 633 639 643 663 758 774 814 816 844 867 915 920 983 1011 1028 1058 1076 1118 1141 1179 1243 1254 1309 1362 1408 1438 1444 1500 1541 1629 1637 1660 3181 3192 3196 3197 3202 3217 3821 3826 3828", "B3LYP-D4_atoms_Å": "Ta 0.000 0.000 0.000; O 0.644 1.328 1.475; C 0.903 0.981 2.731; C 1.331 1.873 3.708; C 1.589 1.423 5.026; C 1.429 0.099 5.390; C 0.992 -0.843 4.421; C 0.793 -2.226 4.676; C 0.365 -3.056 3.659; C 0.130 -2.514 2.375; N 0.307 -1.230 2.107; C 0.730 -0.394 3.095; H 1.467 2.925 3.447; H 1.924 2.151 5.769; H 1.631 -0.237 6.409; H 0.982 -2.618 5.678; H 0.204 -4.122 3.827; H -0.210 -3.148 1.553; O -1.864 0.152 0.707; O 1.900 -0.591 -0.248; O -0.590 -1.739 -0.821; O -0.080 1.212 -1.318; H 2.263 -1.304 0.296; H 0.102 -2.267 -1.243; H -2.169 -0.433 1.415", "its_clusters_with_outer_waters": [{"hydrogen_bonds_given_to_the_outer_waters": 3, "hydrogen_bonds_taken_from_them": 6, "ωB97M-V_charge_on_them_e": -0.27, "B3LYP-D4_bonds_to_the_centre_Å": {"phenolic O of C₉H₆NO": [2.101], "ring N of C₉H₆NO": [2.409], "O": [1.836], "OH": [1.926, 1.956, 2.06]}, "ωB97M-V_chemical_potential_less_that_with_no_outer_waters_kJ_per_mol": -22.0}], "the_first_cluster's_B3LYP-D4_atoms_Å": "Ta 0.000 0.000 0.000; O 0.485 1.208 1.649; C 0.634 0.729 2.881; C 1.046 1.491 3.966; C 1.163 0.899 5.248; C 0.880 -0.437 5.464; C 0.457 -1.247 4.375; C 0.138 -2.627 4.473; C -0.270 -3.317 3.349; C -0.357 -2.638 2.112; N -0.060 -1.355 1.990; C 0.337 -0.654 3.088; H 1.277 2.548 3.821; H 1.489 1.524 6.083; H 0.976 -0.883 6.456; H 0.218 -3.128 5.441; H -0.522 -4.377 3.395; H -0.668 -3.162 1.207; O -1.888 0.266 0.436; O 1.991 -0.507 0.158; O -0.278 -1.607 -1.025; O 0.198 1.337 -1.242; H 2.573 0.242 0.423; H 0.306 -2.365 -1.285; H -2.294 0.303 1.333; O 1.923 3.332 -0.588; H 1.415 3.836 0.069; H 1.297 2.612 -0.864; O -2.131 3.060 3.571; H -1.501 2.992 4.305; H -1.582 3.364 2.803; O 2.051 -4.709 0.676; H 2.785 -5.338 0.620; H 2.435 -3.903 1.111; O -1.590 3.370 -1.093; H -1.294 4.049 -1.718; H -0.958 2.613 -1.222; O 3.058 -2.410 1.725; H 2.618 -1.699 1.180; H 2.751 -2.262 2.632; O 3.102 -1.437 -2.065; H 4.066 -1.434 -1.974; H 2.741 -1.083 -1.199; O 1.606 0.513 -3.438; H 1.102 0.853 -2.655; H 2.226 -0.143 -3.050; O 1.390 -3.600 -1.771; H 2.124 -2.973 -1.958; H 1.646 -4.044 -0.927; O -0.501 3.739 1.467; H -0.960 3.718 0.596; H -0.072 2.851 1.522; O 3.602 1.677 0.817; H 3.061 2.340 0.317; H 4.457 1.656 0.362; O -2.916 0.500 2.974; H -2.659 1.427 3.211; H -3.884 0.494 3.007; O -0.286 -1.090 -4.634; H 0.400 -0.501 -4.232; H -0.294 -0.852 -5.573"}], "run_times": ["a search by a learned potential (OrbMol-v2, with a cheap continuum), with single points by B3LYP-D4 in C-PCM water in PySCF, 3 runs (3 to 18 atoms): 18 to 167 s each on 8 vCPUs (AMD EPYC).", "relaxation of the likeliest forms by B3LYP-D4 in C-PCM water, in PySCF, 4 runs (13 to 18 atoms): 68 to 264 s each on 8 vCPUs (AMD EPYC, Intel Xeon).", "a search by a learned potential (OrbMol-v2, with a cheap continuum), with single points and forces by B3LYP-D4 in C-PCM water in PySCF, 2 runs (16 to 31 atoms): 181 to 1,545 s each on 8 vCPUs (AMD EPYC, Intel Xeon).", "a search by a learned potential (OrbMol-v2, with a cheap continuum and a closed-shell stand-in for the centre), with single points by B3LYP-D4 in C-PCM water in PySCF (13 atoms): 87 s on 8 vCPUs (AMD EPYC).", "a search by a learned potential (OrbMol-v2, with a cheap continuum and a closed-shell stand-in for the centre), with single points and forces by B3LYP-D4 in C-PCM water in PySCF, 2 runs (16 to 31 atoms): 122 to 1,396 s each on 8 vCPUs (AMD EPYC).", "relaxation of the likeliest forms by B3LYP-D4 in C-PCM water, in PySCF, 2 runs (3 to 7 atoms): 17 to 40 s each on 4 vCPUs (AMD EPYC).", "vibrations by B3LYP-D4 in C-PCM water, in PySCF, 2 runs (3 to 10 atoms): 5 to 181 s each on 4 vCPUs (AMD EPYC, Intel Xeon).", "def2-TZVPD single points in PySCF, in four functionals in SMD water, and in ωB97M-V also in C-PCM and a vacuum, 10 runs (3 to 18 atoms): 11 to 536 s each on 4 vCPUs (AMD EPYC, Intel Xeon).", "vibrations by B3LYP-D4 in C-PCM water, in PySCF, 5 runs (13 to 28 atoms): 173 to 1,582 s each on 16 vCPUs (AMD EPYC, Intel Xeon).", "a search for forms with more bound waters by a learned potential (OrbMol-v2, with a cheap continuum), with single points by B3LYP-D4 in C-PCM water in PySCF, 2 runs (16 to 28 atoms): 44 to 154 s each on 8 vCPUs (AMD EPYC).", "a search of outer waters by a learned potential (OrbMol-v2, with a cheap continuum), 8 runs (49 to 61 atoms): 757 to 1,705 s each on 32 vCPUs (AMD EPYC, Intel Xeon).", "relaxation with outer waters by B3LYP-D4 in C-PCM water, in PySCF, 11 runs (49 to 54 atoms): 492 to 1,377 s each on 16 vCPUs (AMD EPYC, Intel Xeon).", "a search of outer waters by a learned potential (OrbMol-v2, with a cheap continuum), with a closed-shell stand-in for the centre, 5 runs (49 to 61 atoms): 1,105 to 1,810 s each on 32 vCPUs (AMD EPYC).", "def2-TZVPD single points in PySCF, in three functionals in SMD water, 4 runs (49 atoms): 984 to 1,106 s each on 16 vCPUs (AMD EPYC, Intel Xeon).", "vibrations with outer waters by B3LYP-D4 in C-PCM water, in PySCF, 13 runs (49 to 61 atoms): 1,273 to 5,185 s each on 32 vCPUs (AMD EPYC, Intel Xeon).", "def2-TZVPD single points in PySCF, in three functionals in SMD water, 4 runs (54 to 61 atoms): 693 to 1,866 s each on 32 vCPUs (AMD EPYC, Intel Xeon).", "relaxation of the likeliest forms by B3LYP-D4 in C-PCM water, in PySCF, 2 runs (28 to 31 atoms): 982 to 2,115 s each on 16 vCPUs (AMD EPYC).", "def2-TZVPD single points in PySCF, in four functionals in SMD water, and in ωB97M-V also in C-PCM and a vacuum, 5 runs (25 to 28 atoms): 783 to 1,403 s each on 8 vCPUs (AMD EPYC, Intel Xeon).", "relaxation with outer waters by B3LYP-D4 in C-PCM water, in PySCF, 2 runs (61 atoms): 1,161 to 1,229 s each on 32 vCPUs (AMD EPYC, Intel Xeon)."]}